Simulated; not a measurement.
{"material": "amorphous SiO₂/largely crystalline HfO₂ with an oxide layer of 50% Al and 50% Na", "family": "dipole layers between amorphous silica and largely crystalline hafnia", "design": {"dopant": "Na", "codopant": "Al", "share": 50}, "added_cations_1e14_per_cm2": {"Al": 3.63, "Na": 3.63}, "method": "Learned potentials made this structure. NEP89 quenched the two films, and PET-MAD relaxed them, and then, with every mass set to 25 u, melted the middle of the stack at 5000 K, held it at 3200 K for 4.5 ps, cooled it to 1400 K in 9 ps and then to 100 K, and relaxed it. r²SCAN at 500 eV (PAW, Γ point, dipole correction) then relaxed it for up to 12 steps, towards 0.12 eV/Å. Atoms tagged 0 stayed where the potentials put them, and those tagged 2 moved as one body. The undoped stacks' and crystalline oxides' values were calculated beforehand in the DFT code, with the same PAW files. A threshold shift is the vacuum step of a blank, which is the same stack with a layer of HfO₂, less this stack's.", "check_against_measurements": "This method missed its check: for six elements, differences between mean shifts were 0.32 V off, where 0.25 was allowed and predicting no change gives 0.44. That supports a large change's direction, and not its size. The other quantities are unchecked. Measured with Al alone, in other stacks: +40 mV for each 10¹⁴/cm² (Suarez-Segovia et al., IEEE Electron Device Letters), and +0.12 V for 0.56 nm of its oxide (Zheng et al., IEEE Transactions on Electron Devices, 2022). No measured shift was compared for Na.", "limits": "There is no silicon channel, gate metal or fixed charge, and the layer was put at the interface by hand. The potentials have no explicit long-range electrostatics. PET-MAD's energies favour large dipoles more than r²SCAN's do, so it probably exaggerates differences between layers. The slab's free faces can set its gap. The melt's height is fixed by an assumed volume for each oxide, which the added thickness mostly repeats.", "note": "This is one small glass. Its step scatters from glass to glass by 0.6 to 1.2 V, depending on the layer, so only the mean of many is a prediction. A state's shares are as the DFT code divides it among the atoms, and another division would give other shares.", "zero_of_the_shifts": "The blank only adds HfO₂ to HfO₂, which should shift nothing, yet its vacuum step lies 0.26 ± 0.05 V from that of the stack with no layer, for an unknown cause. So the zero of these shifts is unsure by about that much, and those from the blank were mostly more negative than the measured ones.", "threshold_shift_of_all_cells_V": {"mean": -0.811, "standard_error": 0.077, "cells": 125, "mean_from_the_stack_with_no_layer": -0.545}, "r2SCAN": {"vacuum_step_hafnia_less_silica_eV": 0.415, "slab_gap_eV": 3.847, "highest_filled_state_shares": {"O": 0.95, "Si": 0.0, "Hf": 0.05, "Al": 0.0, "Na": 0.0}, "lowest_empty_state_shares": {"O": 0.67, "Si": 0.24, "Hf": 0.02, "Al": 0.01, "Na": 0.05}, "threshold_shift_V": -2.09, "largest_force_left_eV_per_angstrom": 0.111, "dopants": {"Al": {"effective_coordination_number": 3.96, "oxygen_bond_angstrom": 1.788, "share_of_its_oxygens_on_Si": 0.43, "share_of_its_oxygens_on_Hf": 0.71}, "Na": {"effective_coordination_number": 3.76, "oxygen_bond_angstrom": 2.379, "share_of_its_oxygens_on_Si": 1.0, "share_of_its_oxygens_on_Hf": 0.33}}, "Si_O_Si_bridges": 39, "oxygens_on_one_Si": 18, "O_O_bonds": 0}, "structure_from_the_learned_potentials": {"cell_angstrom": [10.5, 10.5, 29.0], "elements": "O O O Si O O O Si Si Si O O O O Si O O O O O O O O O O Si Si O O O Si Si O Si O O Si O O O Si Si Si O Si O O Si O O O O O O O O Si O Si O O Si Si O Si O Si Si O Si O O O Hf O O Hf O O Hf O O O Hf O O Hf Hf Hf O O Hf Hf O O O Hf Hf O O O O O O O Hf O Hf Hf Hf O O O O O O O Hf O O Hf O O Hf O Hf O O O Hf Hf O Hf O O O O O O O O Hf Hf O O O Al Al Na Al O Al O O Na Na O O O Na", "tags": "1001110110101101100000101001101011100010000010100111001000101100001101112212211111121222211122112122221221111212122211112211211111112121122221211111111111111111", "positions_angstrom": [[7.895, 2.761, 11.951], [8.244, 7.063, 5.436], [1.873, 1.411, 7.255], [3.451, 10.244, 16.867], [1.379, 4.933, 12.226], [2.479, 6.003, 10.281], [1.326, 9.439, 7.524], [7.873, 6.46, 11.281], [10.285, 2.833, 9.876], [7.905, 9.722, 8.731], [5.653, 3.253, 13.09], [9.821, 8.393, 6.714], [9.269, 6.255, 12.096], [5.178, 7.571, 14.912], [4.308, 3.884, 6.644], [7.027, 6.267, 16.401], [5.895, 3.118, 10.215], [9.495, 9.501, 9.061], [7.973, 9.884, 5.52], [5.726, 4.216, 5.921], [7.394, 2.097, 5.788], [3.8, 10.243, 7.749], [8.941, 1.256, 13.844], [7.485, 3.846, 7.837], [7.796, 6.119, 9.679], [7.238, 3.66, 6.224], [0.405, 1.994, 7.004], [3.893, 2.525, 14.952], [3.572, 3.847, 10.89], [1.698, 5.361, 7.991], [6.995, 9.559, 11.458], [2.68, 9.256, 8.372], [1.237, 3.489, 9.99], [2.571, 8.858, 11.68], [6.793, 5.352, 11.855], [7.784, 0.582, 7.85], [1.443, 4.853, 6.46], [3.001, 4.612, 5.95], [6.71, 2.22, 15.321], [8.394, 4.509, 5.446], [8.338, 4.94, 8.695], [3.43, 1.327, 7.645], [1.965, 6.646, 8.93], [0.536, 7.417, 8.987], [8.825, 1.457, 12.259], [4.382, 4.26, 8.248], [9.164, 4.003, 9.755], [0.031, 8.687, 8.117], [7.431, 8.528, 7.693], [2.576, 9.442, 10.048], [5.675, 10.037, 12.185], [8.271, 0.023, 11.736], [0.649, 3.451, 6.368], [0.347, 5.81, 5.657], [6.804, 9.876, 9.857], [4.195, 2.248, 6.557], [9.213, 5.822, 5.972], [9.158, 5.789, 7.599], [5.415, 2.99, 14.669], [9.852, 1.128, 6.124], [3.851, 7.954, 12.21], [2.971, 3.549, 15.878], [8.248, 0.815, 6.296], [3.086, 7.684, 8.311], [8.273, 8.459, 6.277], [10.147, 2.132, 8.4], [2.1, 4.519, 10.889], [4.497, 3.33, 9.601], [3.798, 1.894, 9.117], [7.074, 3.954, 12.659], [1.224, 7.982, 11.922], [7.311, 7.961, 11.535], [9.181, 1.04, 21.288], [5.257, 9.877, 21.989], [9.306, 5.072, 15.842], [3.984, 2.734, 23.187], [5.456, 6.197, 21.676], [8.171, 8.119, 17.858], [9.52, 7.906, 20.83], [9.465, 3.926, 19.002], [3.289, 3.378, 17.489], [10.0, 1.46, 17.235], [8.392, 10.117, 16.218], [2.877, 7.76, 22.933], [7.88, 4.525, 13.963], [1.089, 4.41, 21.494], [5.35, 2.664, 21.646], [7.811, 0.997, 22.825], [0.419, 6.406, 21.476], [5.494, 7.746, 17.658], [8.056, 3.348, 17.833], [4.299, 4.378, 19.006], [2.637, 4.413, 22.796], [3.438, 9.715, 23.382], [9.008, 3.883, 20.982], [7.205, 6.981, 20.632], [0.018, 2.608, 21.753], [5.809, 0.686, 19.034], [6.056, 8.146, 22.478], [6.905, 5.985, 23.174], [3.843, 4.317, 21.151], [6.371, 4.383, 21.27], [2.278, 0.831, 17.004], [8.771, 9.518, 22.787], [1.182, 8.355, 22.024], [7.48, 4.286, 16.238], [5.107, 6.189, 19.691], [4.608, 9.181, 13.77], [1.139, 2.281, 17.693], [8.032, 7.619, 22.348], [4.886, 0.35, 17.324], [9.18, 2.667, 23.306], [2.843, 10.15, 12.646], [1.506, 2.743, 23.359], [1.607, 6.168, 23.238], [1.161, 0.751, 21.818], [5.226, 9.433, 19.851], [7.008, 6.606, 18.658], [3.497, 9.844, 15.288], [5.895, 4.83, 17.849], [10.268, 9.847, 21.225], [3.91, 7.787, 21.275], [3.004, 9.03, 17.848], [0.8, 5.484, 16.099], [6.194, 0.054, 23.564], [4.806, 6.181, 16.352], [10.163, 9.719, 19.064], [6.43, 9.907, 14.666], [7.643, 0.58, 18.682], [3.928, 7.846, 19.084], [7.233, 8.348, 15.89], [1.189, 6.887, 19.682], [7.943, 4.311, 22.672], [0.525, 7.187, 16.941], [6.474, 0.936, 21.26], [3.461, 6.118, 17.912], [8.989, 5.886, 18.898], [6.704, 2.75, 23.155], [9.335, 6.043, 22.684], [3.86, 0.938, 21.311], [4.062, 6.025, 23.196], [10.14, 7.653, 18.631], [2.736, 1.133, 22.957], [5.176, 2.592, 19.506], [10.015, 1.825, 11.134], [2.968, 5.155, 15.519], [9.062, 0.11, 17.832], [7.675, 0.666, 14.989], [7.508, 2.071, 9.509], [0.56, 6.485, 12.502], [5.514, 4.441, 15.372], [8.988, 5.994, 14.263], [0.419, 2.517, 19.623], [8.285, 7.564, 14.502], [4.56, 5.916, 11.877], [1.754, 0.757, 14.537], [0.27, 6.22, 14.203], [1.426, 3.136, 15.692], [0.543, 4.334, 17.787], [4.173, 0.957, 11.242]]}, "structure_after_r2SCAN": {"cell_angstrom": [10.5, 10.5, 29.0], "elements": "O O O Si O O O Si Si Si O O O O Si O O O O O O O O O O Si Si O O O Si Si O Si O O Si O O O Si Si Si O Si O O Si O O O O O O O O Si O Si O O Si Si O Si O Si Si O Si O O O Hf O O Hf O O Hf O O O Hf O O Hf Hf Hf O O Hf Hf O O O Hf Hf O O O O O O O Hf O Hf Hf Hf O O O O O O O Hf O O Hf O O Hf O Hf O O O Hf Hf O Hf O O O O O O O O Hf Hf O O O Al Al Na Al O Al O O Na Na O O O Na", "tags": "1001110110101101100000101001101011100010000010100111001000101100001101112212211111121222211122112122221221111212122211112211211111112121122221211111111111111111", "positions_angstrom": [[7.839, 2.88, 11.96], [8.244, 7.063, 5.436], [1.873, 1.411, 7.255], [3.263, 10.449, 16.822], [1.324, 4.98, 12.216], [2.472, 6.001, 10.276], [1.326, 9.439, 7.524], [7.782, 6.519, 11.238], [10.265, 2.838, 9.878], [7.905, 9.722, 8.731], [5.543, 3.394, 13.056], [9.821, 8.393, 6.714], [9.178, 6.306, 12.045], [5.024, 7.701, 14.846], [4.308, 3.884, 6.644], [6.851, 6.43, 16.357], [5.884, 3.135, 10.21], [9.495, 9.501, 9.061], [7.973, 9.884, 5.52], [5.726, 4.216, 5.921], [7.394, 2.097, 5.788], [3.8, 10.243, 7.749], [8.826, 1.359, 13.852], [7.485, 3.846, 7.837], [7.764, 6.127, 9.647], [7.238, 3.66, 6.224], [0.405, 1.994, 7.004], [3.727, 2.709, 14.877], [3.539, 3.838, 10.9], [1.698, 5.361, 7.991], [6.892, 9.621, 11.428], [2.68, 9.256, 8.372], [1.218, 3.482, 10.015], [2.468, 8.893, 11.662], [6.672, 5.448, 11.814], [7.784, 0.582, 7.85], [1.443, 4.853, 6.46], [3.001, 4.612, 5.95], [6.556, 2.365, 15.283], [8.394, 4.509, 5.446], [8.338, 4.94, 8.695], [3.43, 1.327, 7.645], [1.965, 6.646, 8.93], [0.536, 7.417, 8.987], [8.722, 1.548, 12.27], [4.382, 4.26, 8.248], [9.168, 4.024, 9.748], [0.031, 8.687, 8.117], [7.431, 8.528, 7.693], [2.533, 9.464, 10.029], [5.534, 10.068, 12.099], [8.125, 0.133, 11.746], [0.649, 3.451, 6.368], [0.347, 5.81, 5.657], [6.778, 9.924, 9.819], [4.195, 2.248, 6.557], [9.213, 5.822, 5.972], [9.158, 5.789, 7.599], [5.267, 3.147, 14.639], [9.852, 1.128, 6.124], [3.727, 8.004, 12.231], [2.79, 3.722, 15.806], [8.248, 0.815, 6.296], [3.086, 7.684, 8.311], [8.273, 8.459, 6.277], [10.147, 2.132, 8.4], [2.076, 4.535, 10.899], [4.48, 3.344, 9.614], [3.798, 1.894, 9.117], [6.98, 4.066, 12.637], [1.12, 8.01, 11.85], [7.26, 8.034, 11.476], [8.935, 1.246, 21.24], [5.012, 10.082, 21.941], [9.156, 5.26, 15.833], [3.738, 2.94, 23.138], [5.211, 6.403, 21.628], [7.95, 8.289, 17.807], [9.273, 8.123, 20.77], [9.282, 4.154, 18.976], [3.114, 3.571, 17.41], [9.796, 1.656, 17.128], [8.216, 10.262, 16.187], [2.631, 7.965, 22.884], [7.763, 4.667, 13.938], [0.843, 4.616, 21.445], [5.105, 2.869, 21.598], [7.565, 1.203, 22.776], [0.174, 6.612, 21.428], [5.29, 7.913, 17.593], [7.882, 3.556, 17.817], [4.083, 4.569, 18.959], [2.391, 4.618, 22.747], [3.192, 9.92, 23.333], [8.775, 4.095, 20.93], [6.966, 7.168, 20.585], [-0.227, 2.814, 21.705], [5.603, 0.889, 19.006], [5.81, 8.351, 22.43], [6.66, 6.19, 23.125], [3.597, 4.523, 21.102], [6.125, 4.588, 21.221], [2.074, 1.027, 16.915], [8.525, 9.724, 22.738], [0.937, 8.56, 21.975], [7.33, 4.471, 16.208], [4.867, 6.387, 19.633], [4.464, 9.306, 13.76], [0.923, 2.466, 17.633], [7.786, 7.824, 22.299], [4.678, 0.58, 17.291], [8.934, 2.872, 23.258], [2.69, 10.207, 12.606], [1.26, 2.948, 23.31], [1.361, 6.374, 23.189], [0.915, 0.957, 21.77], [5.008, 9.625, 19.792], [6.792, 6.791, 18.626], [3.349, 10.008, 15.252], [5.683, 5.022, 17.805], [10.022, 10.053, 21.176], [3.665, 7.993, 21.226], [2.806, 9.236, 17.797], [0.655, 5.69, 16.109], [5.949, 0.26, 23.516], [4.621, 6.336, 16.318], [9.941, 9.934, 19.0], [6.266, 10.071, 14.613], [7.427, 0.784, 18.601], [3.721, 8.05, 19.037], [7.072, 8.488, 15.849], [0.95, 7.087, 19.63], [7.697, 4.516, 22.623], [0.303, 7.408, 16.884], [6.228, 1.141, 21.211], [3.234, 6.308, 17.835], [8.779, 6.096, 18.863], [6.459, 2.955, 23.106], [9.09, 6.249, 22.635], [3.615, 1.143, 21.262], [3.816, 6.231, 23.147], [9.919, 7.869, 18.582], [2.49, 1.339, 22.909], [4.948, 2.793, 19.457], [9.926, 1.854, 11.135], [2.82, 5.328, 15.433], [8.865, 0.328, 17.783], [7.514, 0.817, 14.972], [7.472, 2.037, 9.543], [0.456, 6.525, 12.469], [5.37, 4.609, 15.309], [8.867, 6.142, 14.251], [0.198, 2.701, 19.56], [8.136, 7.703, 14.456], [4.403, 5.893, 12.356], [1.534, 0.843, 14.528], [0.15, 6.342, 14.169], [1.239, 3.335, 15.633], [0.378, 4.528, 17.755], [3.996, 1.021, 11.26]]}, "run_times": ["melt and quench of 2 cells with the learned potential PET-MAD, 64 runs (160 atoms): 2,497 to 6,176 s each on 4 vCPUs (AMD EPYC, Intel Xeon).", "r²SCAN relaxation, 125 runs (160 atoms): 102 to 936 s each on 16 vCPUs (AMD EPYC, Intel Xeon).", "HSE06 single point, 4 runs (160 atoms): 386 to 855 s each on 16 vCPUs (AMD EPYC, Intel Xeon)."]}